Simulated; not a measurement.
{"formula": "Ba2YAuO6", "space_group": "Fm-3m", "property": "band gap under pressure", "method": {"name": "r²SCAN, from cells of slightly less and more volume with the shape and atoms relaxed, at 0 K", "program": "dft", "known_error": "In our tests of r²SCAN on nine mostly stiff crystals without moments, the gap's dE/d ln V was on average 1.0 eV from the measured one and its dE/dP 7 meV per GPa, though a soft crystal's error per GPa can be many times that."}, "notes": ["The slopes leave out spin–orbit coupling, which can change them.", "The remaining notes are on the crystal's structure and ground state.", "In our tests on compounds of Rh, Ir, Pd, Pt or Au with oxygen or a halogen, the gap in r²SCAN was typically 30 to 50% narrower than HSE06's, which may itself be too wide."], "structure": {"cell": {"a": 8.388}, "sites": [["Ba", "8c", 0.25, 0.25, 0.25], ["Y", "4a", 0, 0, 0], ["Au", "4b", 0.5, 0.5, 0.5], ["O", "24e", 0.2622, 0, 0]], "relaxed_in": "r²SCAN", "starting_structure": "a calculated one from the Open Quantum Materials Database"}, "values": {"gap_slope_with_pressure_meV_per_GPa": 27.7, "gap_slope_with_log_volume_eV": -3.93, "least_direct_gap_slope_with_log_volume_eV": -3.93, "hydrostatic_bulk_modulus_GPa": 142}, "ground_state": {"method": "r²SCAN", "program": "dft", "energy_above_hull_meV_per_atom": 0, "band_gap_eV": 2.14, "band_gap_with_spin_orbit_eV": 2.06, "magnetic_order": "none"}, "notes_on_the_results": {"notes": ["With 2% less and more volume (steps of 0.02 in ln V), and the shape and atoms relaxed, the pressure changes by +2.97 and −2.70 GPa, which is a bulk modulus of 142 GPa.", "The r²SCAN gap changes by +79 meV when squeezed and by −78 meV when stretched, so dE/d ln V is −3.93 eV and dE/dP is 27.7 meV per GPa.", "The gap stays direct, so the least direct gap has nearly the same slope."]}, "run_times": {"this_property": ["r²SCAN relaxation in a fixed cell, 3 runs (10 atoms, 7×7×7 k-mesh): from 12 s (2 steps) to 14 s (3 steps) on 4 vCPUs (AMD EPYC), summing to 40 s.", "r²SCAN single point with band energies, 3 runs (10 atoms, 4×4×4 k-mesh, bands at 23 k-points): 8 to 9 s each on 4 vCPUs (AMD EPYC), summing to 25 s.", "Together these used 4.3 vCPU-minutes."]}}